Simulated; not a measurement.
{"formula": "La5AuSe4", "space_group": "Immm", "property": "band gap", "method": {"name": "HSE06, without phonons or spin–orbit coupling", "program": "dft", "known_error": "In our tests HSE06 closed several narrow gaps, of up to 0.3 eV, and an optical one of 0.75 eV. A zero can also be false where the real crystal has a lower symmetry."}, "notes": ["The calculation keeps the crystal's symmetry, so it could miss a gap that needs orbitals or charges to order, or atoms to pair."], "structure": {"cell": {"a": 4.279, "b": 6.144, "c": 21.75}, "sites": [["La", "2a", 0, 0, 0], ["La", "4i", 0, 0, 0.199], ["La", "4i", 0, 0, 0.4002], ["Au", "2d", 0.5, 0, 0.5], ["Se", "4j", 0.5, 0, 0.1011], ["Se", "4j", 0.5, 0, 0.299]], "relaxed_in": "r²SCAN+rVV10", "starting_structure": "a calculated one from the Alexandria database"}, "values": {"band_gap_eV": 0.0, "band_gap_with_spin_orbit_eV": null}, "ground_state": {"method": "r²SCAN+rVV10", "program": "dft", "energy_above_hull_meV_per_atom": 24, "band_gap_eV": 0.0, "band_gap_with_spin_orbit_eV": 0.0, "magnetic_order": "none"}, "notes_on_the_results": {"notes": ["HSE06 with spin–orbit coupling wasn't run, since so plain a metal would have no gap with it either."]}, "run_times": {"this_property": ["HSE06 single point with band energies (10 atoms, 64 k-points, bands at 13 k-points): 47 s on 16 vCPUs (AMD EPYC)."]}}